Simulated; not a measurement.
{"material": "monolayer BiOCl on ZrTe₂", "family": "contacts to monolayer semiconductors", "design": {"channel": "BiOCl", "contact": "ZrTe2", "face": null}, "system": "monolayer BiOCl on ZrTe₂", "channel": "BiOCl", "contact": "ZrTe₂", "contact_structure": "1T", "contact_face": "(0001)", "method": "One unstrained sheet on a slab of the contact, relaxed in r²SCAN+rVV10 by our DFT code, with 0.1 eV of Gaussian smearing, from a structure that the learned potential PET-MAD had chosen and relaxed. The Fermi level and the electrostatic potential are from r²SCAN+rVV10 single points in our DFT code. The work of separation is from r²SCAN+rVV10 single points on the whole and its two parts, in our DFT code. The free sheet's HSE06 band edges, from our DFT code, with spin–orbit shifts from HSE06 runs with and without the coupling in our DFT code, are placed by the electrostatic potential at the sheet's innermost atoms. The values are the cells' weighted mean. The check against measurements used spin–orbit shifts from r²SCAN+rVV10 in VASP, and wasn't repeated with the shifts that are used here.", "check_against_measurements": {"summary": "Against published spectra of 18 monolayers on clean conductors (such as those of Bruix et al.), hole barriers were 0.20 eV off (root mean square, and 0.64 at worst), and the change from one channel to another 0.13 eV off, while three monolayer transistors' electron barriers (Xing et al. and Liu et al.) were 0.16 to 0.63 eV under the calculated ones. The change from one contact to another is much less sure: in those spectra it was 0.23 eV off, no better than predicting no change (0.20), and in devices, mostly of thicker flakes that were calculated as one sheet, it was 0.34 eV off against 0.42, a gain that rests on one laboratory's series, with only 5 of 14 large calculated changes measured at half their size or more. One more measured contact gave no result, as its relaxation didn't settle. A later comparison, with one spectrum each of MoSSe, WSSe, PtTe₂, phosphorene, arsenene and PbI₂ (such as that of Sakano et al.), was worse: their hole barriers were 0.38 eV off (0.73 for phosphorene), and a change of channel 0.41 eV, against 0.73 for predicting none. Beyond those, only the dichalcogenides of Mo and W, PtSe₂, InSe and GaSe were compared. The other properties, the metallic compounds and most of the other contacts weren't.", "properties": {"electron barrier": {"bar": "missed, with an error of 0.23 eV in a change of contact in spectra, against 0.20 for predicting no change, though it met the bar in devices and, over all the spectra, for a change of channel", "least_change_taken_as_resolved": "0.45 eV"}, "hole barrier": {"bar": "missed, with an error of 0.23 eV in a change of contact in spectra, against 0.20 for predicting no change, though it met the bar in devices and, over all the spectra, for a change of channel", "least_change_taken_as_resolved": "0.45 eV"}}, "failed": {"a barrier's change between two contacts, against spectra": "an error in a change of 0.23 eV, against a bar of 0.40 and 0.20 for predicting no change, though it beat that against devices"}}, "limits": "This is an ideal, clean and static contact to an undoped sheet, unlike a metal that is evaporated straight onto one. The free sheet's edges are moved rigidly, which leaves out the contact's screening of the gap and the mixing of their states. Barriers read from transistors can be far lower. Only pure Fe, Co and Ni have spin, and no charge density wave is looked for, though a contact's free top layer can relax into one. The sheet can shift one thin slab's work function by up to about 0.3 eV.", "definitions": "The electron barrier is the sheet's conduction edge less the Fermi level, and the hole barrier the Fermi level less its valence edge. The spacing is between the two facing planes of atoms. The work of separation parts the two without letting either relax.", "free_sheet": {"structure": "matlockite type", "lattice_A": [3.851, 3.851], "ionisation_energy_eV": 8.152, "electron_affinity_eV": 4.731}, "values": {"electron_barrier_eV": 0.249, "hole_barrier_eV": 3.173, "work_function_of_slab_underside_eV": 5.032, "vacuum_level_change_on_adding_sheet_eV": -0.023, "rigid_work_of_separation_J_per_m2": 0.207, "spacing_between_outer_planes_A": 3.419}, "cells": [{"contact_thickness": "2 layers", "contact_strains": [0.0213, -0.0173], "area_A2": 207.67, "weight": 1, "values": {"electron_barrier_eV": 0.249, "hole_barrier_eV": 3.173, "work_function_of_slab_underside_eV": 5.032, "vacuum_level_change_on_adding_sheet_eV": -0.023, "rigid_work_of_separation_J_per_m2": 0.207, "spacing_between_outer_planes_A": 3.419}, "largest_force_eV_per_A": 0.01, "structure_from_learned_potential": {"cell_A": [[3.851, 11.554, 0.0], [-15.406, 7.703, 0.0], [0.0, 0.0, 33.193]], "symbols": ["Bi", "Cl", "Bi", "O", "O", "Cl", "Bi", "Cl", "Bi", "O", "O", "Cl", "Bi", "Cl", "Bi", "O", "O", "Cl", "Bi", "Cl", "Bi", "O", "O", "Cl", "Bi", "Cl", "Bi", "O", "O", "Cl", "Bi", "Cl", "Bi", "O", "O", "Cl", "Bi", "Cl", "Bi", "O", "O", "Cl", "Bi", "Cl", "Bi", "O", "O", "Cl", "Bi", "Cl", "Bi", "O", "O", "Cl", "Bi", "Cl", "Bi", "O", "O", "Cl", "Bi", "Cl", "Bi", "O", "O", "Cl", "Bi", "Cl", "Bi", "O", "O", "Cl", "Bi", "Cl", "Bi", "O", "O", "Cl", "Bi", "Cl", "Bi", "O", "O", "Cl", "Te", "Te", "Te", "Te", "Te", "Te", "Te", "Te", "Te", "Te", "Te", "Te", "Te", "Te", "Te", "Zr", "Zr", "Zr", "Zr", "Zr", "Zr", "Zr", "Zr", "Zr", "Zr", "Zr", "Zr", "Zr", "Zr", "Zr", "Te", "Te", "Te", "Te", "Te", "Te", "Te", "Te", "Te", "Te", "Te", "Te", "Te", "Te", "Te", "Te", "Te", "Te", "Te", "Te", "Te", "Te", "Te", "Te", "Te", "Te", "Te", "Te", "Te", "Te", "Zr", "Zr", "Zr", "Zr", "Zr", "Zr", "Zr", "Zr", "Zr", "Zr", "Zr", "Zr", "Zr", "Zr", "Zr", "Te", "Te", "Te", "Te", "Te", "Te", "Te", "Te", "Te", "Te", "Te", "Te", "Te", "Te", "Te"], "positions_A": [[-20.454, 20.317, 24.782], [-18.525, 22.241, 26.181], [-18.542, 22.248, 22.24], [-20.46, 22.246, 23.525], [-18.536, 20.316, 23.496], [-20.446, 20.316, 20.825], [-20.46, 24.173, 24.796], [-18.531, 26.102, 26.183], [-18.55, 26.103, 22.258], [-20.468, 26.106, 23.53], [-18.542, 24.173, 23.515], [-20.476, 24.162, 20.88], [-20.466, 28.032, 24.794], [-18.53, 29.948, 26.184], [-18.544, 29.953, 22.255], [-20.464, 29.957, 23.516], [-18.544, 28.027, 23.512], [-20.494, 28.014, 20.835], [-16.61, 16.478, 24.757], [-14.687, 18.402, 26.166], [-14.688, 18.404, 22.22], [-16.612, 18.398, 23.484], [-14.684, 16.479, 23.489], [-16.62, 16.483, 20.795], [-16.609, 20.322, 24.76], [-14.683, 22.256, 26.166], [-14.689, 22.253, 22.219], [-16.612, 22.249, 23.496], [-14.686, 20.33, 23.487], [-16.604, 20.318, 20.804], [-16.61, 24.171, 24.77], [-14.681, 26.103, 26.164], [-14.694, 26.103, 22.232], [-16.616, 26.101, 23.499], [-14.689, 24.181, 23.488], [-16.629, 24.142, 20.825], [-16.608, 28.025, 24.773], [-14.677, 29.943, 26.17], [-14.693, 29.952, 22.222], [-16.611, 29.948, 23.499], [-14.69, 28.025, 23.487], [-16.647, 28.002, 20.806], [-12.762, 16.488, 24.77], [-10.846, 18.416, 26.181], [-10.836, 18.408, 22.239], [-12.76, 18.41, 23.497], [-10.831, 16.485, 23.514], [-12.743, 16.516, 20.831], [-12.763, 20.338, 24.76], [-10.843, 22.27, 26.17], [-10.833, 22.259, 22.221], [-12.759, 22.262, 23.483], [-10.836, 20.343, 23.496], [-12.766, 20.34, 20.806], [-12.762, 24.182, 24.757], [-10.838, 26.109, 26.164], [-10.833, 26.107, 22.232], [-12.76, 26.107, 23.48], [-10.832, 24.19, 23.486], [-12.753, 24.178, 20.788], [-8.908, 12.626, 24.793], [-6.976, 14.54, 26.192], [-6.985, 14.548, 22.273], [-8.906, 14.551, 23.53], [-6.98, 12.617, 23.52], [-8.877, 12.638, 20.836], [-8.914, 16.486, 24.796], [-6.99, 18.412, 26.192], [-6.988, 18.403, 22.272], [-8.914, 18.411, 23.525], [-6.984, 16.478, 23.535], [-8.897, 16.494, 20.879], [-8.919, 20.341, 24.781], [-6.99, 22.264, 26.184], [-6.983, 22.255, 22.254], [-8.911, 22.265, 23.498], [-6.988, 20.338, 23.52], [-8.926, 20.34, 20.822], [-8.914, 24.188, 24.772], [-6.989, 26.108, 26.183], [-6.978, 26.106, 22.257], [-8.906, 26.112, 23.498], [-6.978, 24.185, 23.511], [-8.874, 24.21, 20.8], [-8.947, 5.365, 17.352], [-11.465, 8.392, 17.388], [0.091, -0.1, 17.485], [-2.525, 3.039, 17.539], [-5.112, 6.155, 17.436], [-7.652, 9.197, 17.385], [-10.206, 12.257, 17.38], [1.356, 3.776, 17.479], [-1.235, 6.887, 17.482], [-3.82, 9.98, 17.483], [-6.394, 13.061, 17.389], [-8.914, 16.099, 17.346], [2.645, 7.614, 17.426], [0.058, 10.716, 17.534], [-2.556, 13.852, 17.494], [-7.224, 6.901, 15.626], [-9.8, 9.96, 15.623], [-13.661, 9.176, 15.709], [-0.824, 4.562, 15.759], [-3.368, 7.675, 15.717], [-5.933, 10.751, 15.667], [-8.53, 13.8, 15.598], [-12.389, 13.015, 15.669], [0.469, 8.42, 15.731], [-2.082, 11.529, 15.773], [-4.665, 14.595, 15.654], [-11.092, 6.108, 15.593], [-11.098, 16.879, 15.659], [1.757, 12.275, 15.792], [-4.665, 3.816, 15.754], [-9.371, 7.69, 13.843], [-11.99, 10.746, 13.892], [-0.432, 2.286, 13.974], [-2.956, 5.369, 13.967], [-5.487, 8.472, 13.895], [-8.08, 11.517, 13.857], [-10.707, 14.604, 13.872], [0.846, 6.137, 13.944], [-1.668, 9.26, 13.964], [-4.196, 12.301, 13.922], [-6.798, 15.372, 13.846], [-13.273, 6.928, 13.881], [2.136, 10.025, 13.952], [-0.381, 13.08, 13.994], [-6.77, 4.591, 13.905], [-8.987, 5.392, 10.533], [-11.554, 8.473, 10.533], [0.0, 0.0, 10.533], [-2.568, 3.081, 10.533], [-5.135, 6.162, 10.533], [-7.703, 9.244, 10.533], [-10.271, 12.325, 10.533], [1.284, 3.852, 10.533], [-1.284, 6.933, 10.533], [-3.852, 10.014, 10.533], [-6.419, 13.095, 10.533], [-8.987, 16.176, 10.533], [2.568, 7.703, 10.533], [0.0, 10.784, 10.533], [-2.568, 13.865, 10.533], [-7.275, 6.933, 8.769], [-9.843, 10.014, 8.769], [-13.694, 9.244, 8.769], [-0.856, 4.622, 8.769], [-3.424, 7.703, 8.769], [-5.991, 10.784, 8.769], [-8.559, 13.865, 8.769], [-12.41, 13.095, 8.769], [0.428, 8.473, 8.769], [-2.14, 11.554, 8.769], [-4.707, 14.636, 8.769], [-11.126, 6.162, 8.769], [-11.126, 16.946, 8.769], [1.712, 12.325, 8.769], [-4.707, 3.852, 8.769], [-9.415, 7.703, 7.0], [-11.982, 10.784, 7.0], [-0.428, 2.311, 7.0], [-2.996, 5.392, 7.0], [-5.563, 8.473, 7.0], [-8.131, 11.554, 7.0], [-10.698, 14.636, 7.0], [0.856, 6.162, 7.0], [-1.712, 9.244, 7.0], [-4.279, 12.325, 7.0], [-6.847, 15.406, 7.0], [-13.266, 6.933, 7.0], [2.14, 10.014, 7.0], [-0.428, 13.095, 7.0], [-6.847, 4.622, 7.0]]}, "structure_after_dft": {"cell_A": [[3.851, 11.554, 0.0], [-15.406, 7.703, 0.0], [0.0, 0.0, 33.193]], "symbols": ["Bi", "Cl", "Bi", "O", "O", "Cl", "Bi", "Cl", "Bi", "O", "O", "Cl", "Bi", "Cl", "Bi", "O", "O", "Cl", "Bi", "Cl", "Bi", "O", "O", "Cl", "Bi", "Cl", "Bi", "O", "O", "Cl", "Bi", "Cl", "Bi", "O", "O", "Cl", "Bi", "Cl", "Bi", "O", "O", "Cl", "Bi", "Cl", "Bi", "O", "O", "Cl", "Bi", "Cl", "Bi", "O", "O", "Cl", "Bi", "Cl", "Bi", "O", "O", "Cl", "Bi", "Cl", "Bi", "O", "O", "Cl", "Bi", "Cl", "Bi", "O", "O", "Cl", "Bi", "Cl", "Bi", "O", "O", "Cl", "Bi", "Cl", "Bi", "O", "O", "Cl", "Te", "Te", "Te", "Te", "Te", "Te", "Te", "Te", "Te", "Te", "Te", "Te", "Te", "Te", "Te", "Zr", "Zr", "Zr", "Zr", "Zr", "Zr", "Zr", "Zr", "Zr", "Zr", "Zr", "Zr", "Zr", "Zr", "Zr", "Te", "Te", "Te", "Te", "Te", "Te", "Te", "Te", "Te", "Te", "Te", "Te", "Te", "Te", "Te", "Te", "Te", "Te", "Te", "Te", "Te", "Te", "Te", "Te", "Te", "Te", "Te", "Te", "Te", "Te", "Zr", "Zr", "Zr", "Zr", "Zr", "Zr", "Zr", "Zr", "Zr", "Zr", "Zr", "Zr", "Zr", "Zr", "Zr", "Te", "Te", "Te", "Te", "Te", "Te", "Te", "Te", "Te", "Te", "Te", "Te", "Te", "Te", "Te"], "positions_A": [[-20.461, 20.32, 24.731], [-18.534, 22.245, 26.116], [-18.538, 22.248, 22.198], [-20.464, 22.245, 23.475], [-18.537, 20.316, 23.46], [-20.443, 20.313, 20.817], [-20.463, 24.175, 24.736], [-18.536, 26.105, 26.114], [-18.542, 26.104, 22.201], [-20.468, 26.105, 23.474], [-18.541, 24.174, 23.467], [-20.472, 24.156, 20.865], [-20.465, 28.032, 24.734], [-18.537, 29.948, 26.115], [-18.54, 29.955, 22.197], [-20.466, 29.956, 23.461], [-18.544, 28.027, 23.46], [-20.499, 28.014, 20.822], [-16.613, 16.476, 24.713], [-14.692, 18.398, 26.109], [-14.689, 18.406, 22.182], [-16.615, 18.4, 23.45], [-14.688, 16.477, 23.449], [-16.62, 16.486, 20.792], [-16.611, 20.324, 24.722], [-14.686, 22.259, 26.109], [-14.687, 22.251, 22.182], [-16.613, 22.247, 23.461], [-14.688, 20.328, 23.456], [-16.604, 20.318, 20.805], [-16.612, 24.174, 24.722], [-14.686, 26.105, 26.104], [-14.689, 26.104, 22.183], [-16.616, 26.101, 23.452], [-14.689, 24.181, 23.45], [-16.624, 24.14, 20.827], [-16.61, 28.026, 24.721], [-14.686, 29.942, 26.109], [-14.688, 29.956, 22.183], [-16.614, 29.949, 23.454], [-14.69, 28.024, 23.446], [-16.644, 28.002, 20.798], [-12.765, 16.483, 24.723], [-10.843, 18.41, 26.117], [-10.838, 18.409, 22.201], [-12.764, 18.41, 23.462], [-10.836, 16.481, 23.468], [-12.751, 16.518, 20.826], [-12.766, 20.334, 24.723], [-10.84, 22.269, 26.111], [-10.837, 22.255, 22.187], [-12.761, 22.258, 23.453], [-10.839, 20.34, 23.463], [-12.768, 20.343, 20.81], [-12.764, 24.182, 24.714], [-10.84, 26.108, 26.104], [-10.836, 26.107, 22.184], [-12.763, 26.106, 23.44], [-10.835, 24.189, 23.449], [-12.757, 24.174, 20.798], [-8.911, 12.624, 24.734], [-6.983, 14.542, 26.121], [-6.983, 14.547, 22.213], [-8.909, 14.55, 23.473], [-6.981, 12.616, 23.467], [-8.881, 12.637, 20.82], [-8.913, 16.48, 24.737], [-6.987, 18.409, 26.122], [-6.988, 18.406, 22.214], [-8.913, 18.411, 23.478], [-6.985, 16.476, 23.479], [-8.904, 16.498, 20.865], [-8.915, 20.336, 24.733], [-6.987, 22.262, 26.116], [-6.986, 22.255, 22.198], [-8.911, 22.262, 23.458], [-6.99, 20.336, 23.469], [-8.933, 20.342, 20.823], [-8.915, 24.185, 24.723], [-6.989, 26.105, 26.115], [-6.983, 26.106, 22.203], [-8.91, 26.11, 23.453], [-6.982, 24.184, 23.461], [-8.885, 24.206, 20.802], [-8.947, 5.347, 17.332], [-11.475, 8.379, 17.363], [0.082, -0.107, 17.423], [-2.528, 3.017, 17.467], [-5.107, 6.131, 17.402], [-7.647, 9.185, 17.37], [-10.221, 12.242, 17.36], [1.343, 3.758, 17.419], [-1.236, 6.863, 17.436], [-3.808, 9.967, 17.435], [-6.395, 13.047, 17.371], [-8.922, 16.086, 17.324], [2.638, 7.597, 17.388], [0.059, 10.708, 17.469], [-2.551, 13.83, 17.437], [-7.231, 6.903, 15.593], [-9.803, 9.961, 15.595], [-13.658, 9.179, 15.64], [-0.828, 4.567, 15.678], [-3.377, 7.675, 15.663], [-5.944, 10.753, 15.627], [-8.536, 13.803, 15.571], [-12.388, 13.022, 15.612], [0.467, 8.423, 15.674], [-2.093, 11.526, 15.693], [-4.677, 14.598, 15.611], [-11.093, 6.11, 15.561], [-11.096, 16.881, 15.611], [1.752, 12.275, 15.701], [-4.675, 3.818, 15.679], [-9.379, 7.68, 13.819], [-11.977, 10.736, 13.852], [-0.425, 2.276, 13.909], [-2.969, 5.367, 13.91], [-5.505, 8.462, 13.862], [-8.09, 11.509, 13.833], [-10.702, 14.592, 13.835], [0.849, 6.131, 13.892], [-1.677, 9.237, 13.911], [-4.22, 12.295, 13.879], [-6.815, 15.362, 13.819], [-13.268, 6.907, 13.84], [2.138, 9.998, 13.897], [-0.392, 13.072, 13.926], [-6.796, 4.589, 13.865], [-8.987, 5.392, 10.657], [-11.554, 8.473, 10.657], [0.0, 0.0, 10.657], [-2.568, 3.081, 10.657], [-5.135, 6.162, 10.657], [-7.703, 9.244, 10.657], [-10.271, 12.325, 10.657], [1.284, 3.852, 10.657], [-1.284, 6.933, 10.657], [-3.852, 10.014, 10.657], [-6.419, 13.095, 10.657], [-8.987, 16.176, 10.657], [2.568, 7.703, 10.657], [0.0, 10.784, 10.657], [-2.568, 13.865, 10.657], [-7.275, 6.933, 8.893], [-9.843, 10.014, 8.893], [-13.694, 9.244, 8.893], [-0.856, 4.622, 8.893], [-3.424, 7.703, 8.893], [-5.991, 10.784, 8.893], [-8.559, 13.865, 8.893], [-12.41, 13.095, 8.893], [0.428, 8.473, 8.893], [-2.14, 11.554, 8.893], [-4.707, 14.636, 8.893], [-11.126, 6.162, 8.893], [-11.126, 16.946, 8.893], [1.712, 12.325, 8.893], [-4.707, 3.852, 8.893], [-9.415, 7.703, 7.123], [-11.982, 10.784, 7.123], [-0.428, 2.311, 7.123], [-2.996, 5.392, 7.123], [-5.563, 8.473, 7.123], [-8.131, 11.554, 7.123], [-10.698, 14.636, 7.123], [0.856, 6.162, 7.123], [-1.712, 9.244, 7.123], [-4.279, 12.325, 7.123], [-6.847, 15.406, 7.123], [-13.266, 6.933, 7.123], [2.14, 10.014, 7.123], [-0.428, 13.095, 7.123], [-6.847, 4.622, 7.123]]}}], "notes_on_the_results": {"notes": ["the contact's top layer has distorted, by up to 0.08 Å, as in a charge density wave that fits this cell or by the sheet's pull, while the slab's bottom was held flat, so the barriers and the step in the vacuum level include any change that this makes in the contact"]}, "run_times": ["starting structure from the learned potential PET-MAD (174 atoms): 42 s on 16 vCPUs (Intel Xeon).", "r²SCAN+rVV10 relaxation in our DFT code (174 atoms): 3,220 s on 60 vCPUs (Intel Xeon).", "r²SCAN+rVV10 single point in our DFT code (174 atoms): 394 s on 60 vCPUs (Intel Xeon).", "r²SCAN+rVV10 single points on the whole and its two parts in our DFT code (174 atoms): 535 s on 60 vCPUs (Intel Xeon).", "HSE06 run on the free sheet of BiOCl for its spin–orbit shifts, without the coupling, started from r²SCAN, in our DFT code (6 atoms): 737 s on 16 vCPUs (Intel Xeon).", "HSE06 run on the free sheet of BiOCl for its spin–orbit shifts, with the coupling, started from r²SCAN, in our DFT code (6 atoms): 1,462 s on 16 vCPUs (Intel Xeon)."]}